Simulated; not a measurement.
{"formula": "K2Cr3Cl2F6", "space_group": "P2_1/c", "property": "electronic permittivity and Born charges", "method": {"name": "HSE06 perturbation theory, with the ions held, on the structure from r²SCAN+U (U = 1 eV on Cr), in its magnetic order", "program": "dft", "known_error": "In our tests of HSE06 on 15 magnetic insulators, beside four in which it gave no value or didn't finish, the electronic permittivity was typically 6% from the measured one, and no crystal's mean error was much over 10%, except in two compounds of Eu, whose values were 20 and 51% too high."}, "notes": ["The indices and the reflectance, at normal incidence, hold well below the gap and above the vibrations, and the polarisability is by Clausius and Mossotti's relation. A single permittivity is a mean over directions, and the single index and the reflectance follow from the mean electronic permittivity. The principal indices are listed lowest first, and the birefringence is their spread.", "Tensors have x along a and y in the plane of a and b, and a Born tensor is that of the atom at its site's listed position, with a row for each direction of the field. An element's sites are numbered in the structure's order.", "The structure's stability wasn't tested in HSE06.", "The remaining notes are on the crystal's structure and ground state.", "In our tests on five chlorides and bromides, the gap in r²SCAN with a U was up to 1.5 eV too narrow. We have tested no fluoride, whose gap may be several eV too narrow.", "r²SCAN+U can choose the wrong magnetic order, or give one to a crystal that really has none."], "caution": "The crystal's structure or ground state is in some doubt; see the notes after the results.", "values": {"electronic_permittivity": 2.48, "refractive_index": 1.58, "principal_refractive_indices": [1.532, 1.565, 1.628], "birefringence": 0.095, "reflectance_below_the_gap": 0.05, "electronic_polarisability_Å3_per_formula_unit": 18.1, "electronic_permittivity_tensor": [[2.6, 0, 0.11], [0, 2.45, 0], [0.11, 0, 2.4]], "born_charges_e": [{"site": "K", "mean": 1.21, "tensor": [[1.16, -0.05, 0.03], [0.02, 1.27, -0.03], [0.03, -0.03, 1.2]]}, {"site": "Cr1", "mean": 2.2, "tensor": [[2.17, -0.08, -0.21], [-0.2, 2.31, -0.11], [-0.11, -0.05, 2.12]]}, {"site": "Cr2", "mean": 2.22, "tensor": [[2.2, -0.07, -0.16], [0.03, 2.27, -0.03], [-0.24, -0.05, 2.19]]}, {"site": "Cl", "mean": -1.2, "tensor": [[-1.47, -0.12, -0.27], [-0.16, -1.13, 0], [-0.31, -0.02, -1.02]]}, {"site": "F1", "mean": -1.11, "tensor": [[-1.02, -0.39, 0.28], [-0.37, -1.38, 0.26], [0.27, 0.29, -0.93]]}, {"site": "F2", "mean": -1.12, "tensor": [[-1.04, -0.05, 0.42], [-0.02, -0.81, 0.04], [0.46, 0.04, -1.52]]}, {"site": "F3", "mean": -1.1, "tensor": [[-0.92, 0.07, -0.18], [0.1, -1.38, -0.37], [-0.14, -0.35, -0.98]]}]}, "structure": {"cell": {"a": 6.574, "b": 11.192, "c": 7.419, "beta": 122.76}, "sites": [["K", "4e", 0.3013, 0.0491, 0.6405], ["Cr", "2a", 0, 0, 0], ["Cr", "4e", 0.1585, 0.7463, 0.2761], ["Cl", "4e", 0.3374, 0.1701, 0.0333], ["F", "4e", 0.0533, 0.5832, 0.2911], ["F", "4e", 0.1372, 0.6864, 0.0129], ["F", "4e", 0.259, 0.5924, 0.7451]], "relaxed_in": "r²SCAN+U (U = 1 eV on Cr)", "starting_structure": "a measured one from the Crystallography Open Database"}, "ground_state": {"method": "r²SCAN+U", "program": "dft", "energy_above_hull_meV_per_atom": 0, "magnetic_order": "antiferromagnetic"}, "notes_on_the_results": {"notes": ["The remaining notes are on the crystal's structure and ground state.", "The lowest calculated mixture of competing phases rests on the fitted energy of Cr, with which that metal's compounds are usually off by 0.1 eV for each of its atoms, and seldom by over 0.3. Alloys and other metal-rich compounds of Cr are left out in r²SCAN+U, and one of them might lower the mixture."]}, "run_times": {"this_property": ["HSE06 single point (52 atoms, 6 k-points, spin-polarised): 32 min on 16 vCPUs (Intel Xeon).", "HSE06 DFPT permittivity and Born charges with their ground state (52 atoms, 6 k-points, further k-points of its own for the field's response, spin-polarised): 27 min on 32 vCPUs (Intel Xeon).", "Together these used 23 vCPU-hours."]}}